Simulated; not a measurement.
{"material": "amorphous Er₀.₅Si₀.₅O₁.₂₇N₀.₃₂ on monolayer MoS₂", "family": "amorphous insulators on monolayer channels", "design": {"channel": "MoS2", "host": "Er", "guest": "Si", "share": 0.5, "nitrogen": 0.2}, "what": "band alignment of amorphous Er₀.₅Si₀.₅O₁.₂₇N₀.₃₂ and monolayer MoS₂, as the mean of 16 stacks", "method": "A stack is periodic, with one perfect trigonal prismatic sheet of 12 formula units between the two faces of a film of the insulator. The film was melted and quenched alone by the learned potential PET-MAD, with every mass set to 25 u, and four hydrogens on each face, which extra anions balance (two H₂O in an oxide). Restraints kept it within 21 Å, the anions apart, and each hydrogen on an anion near its face. That potential, with D3's dispersion, laid the sheet on the film and set the stack's height. Then r²SCAN+rVV10 relaxed its atoms for up to about eight steps at Γ, and r²SCAN at one other k-point lined up the sheet and the film's middle by the potentials at their atoms. The insulator's edges are medians over 6 cells of the glass alone, which PET-MAD quenched and r²SCAN relaxed. They are from PBE0 with 1/ε∞ of exact exchange, in one snapshot of PET-MAD's zero-point and 300 K vibrations. The sheet is cut from the 2H crystal, as r²SCAN+rVV10 relaxes that. Its edges are the free sheet's in HSE06, each moved as spin–orbit coupling moves r²SCAN's. The code is our DFT code, but for the crystal, the spin–orbit shifts and the glass's ε∞, which are VASP's. The optical permittivity is from r²SCAN in VASP.", "check_against_measurements": {"summary": "This method failed its check, against 20 barriers for holes by photoemission on MoS₂ and WS₂ of one or more layers. A change of insulator was 1.31 eV off (root mean square), where 0.5 was allowed and predicting no change gives 1.28. The values were 1.0 eV off, and the worst, one each of TiO₂ and ZnO, 2.5 eV. Three changes of channel on silica were 0.95 eV off, against 0.57. Six conduction edges by internal photoemission were from 0.4 eV too low to 1.4 eV too high. These figures are from before hydrogen was tethered to the anions in the melt. The channel's gap, which the barrier for electrons subtracts, is unchecked, as are the density, the permittivity and the bonds.", "properties": {}}, "known_limit": "Where our DFT code holds a lanthanide's 4f shell in the core, it uses pslibrary's PAW files with an added f projector. That projector was set by agreement with VASP, so a repeat in VASP isn't wholly independent.", "caveats": ["The barriers rest on the dipoles of the film's faces, which the potential and the assumed amount of hydrogen set, and the standard errors leave that out. The potential feels no long-range field, and nothing keeps a film unpolarised. So a stack's barriers are for the film's middle, between faces whose own can differ by 2 eV. An insulator that is grown on a sheet may meet it quite differently, and its screening of the sheet's gap isn't included.", "A stack has a gap if r²SCAN gives it over 0.3 eV at its one k-point. The others are averaged in, and the mean is unsound if they are the majority.", "The learned potential treated Er as Y. DFT has Er with its 4f shell in the core, so the edges leave out any 4f levels.", "By our own rule, a cell is partly crystallised if its cations' strongest Bragg peak is over half a perfect crystal's. Glassy ones have 0.15 to 0.4 of it, and some lie between.", "The hybrid's gaps of these glasses can miss those of real films by about 2 eV either way. Silica's is 9.9 eV against a measured 8.9 (Afanas'ev and Stesmans, 2000).", "The quick quench leaves defects in some films, such as molecules of water, or silicon with under four anions."], "against_photoemission": "This very pair wasn't compared. In the check's SiO₂ on monolayer MoS₂, the insulator's conduction edge over the channel's valence edge is 1.41 eV above one group's measured value. In the check's SiO₂ on multilayer MoS₂, the insulator's conduction edge over the channel's valence edge is 0.97 eV above one group's measured value. Nitrogen moves the valence edge, and this design may miss by another amount.", "percent_of_stacks_with_a_gap": 93.75, "channel_gap_ev": 2.088, "values": {"electron_barrier_ev": 2.751, "hole_barrier_ev": 0.829, "insulator_gap_ev": 5.668, "density_g_cm3": 5.832, "optical_permittivity": 3.307}, "standard_errors_of_sampling": {"electron_barrier_ev": 0.169, "hole_barrier_ev": 0.172, "insulator_gap_ev": 0.102, "density_g_cm3": 0.063, "optical_permittivity": 0.025}, "standard_deviation_between_stacks_ev": 0.556, "with_the_glass_edges_from": {"r2scan": {"electron_barrier_ev": 2.016, "hole_barrier_ev": -0.285}, "hse06": {"electron_barrier_ev": 2.327, "hole_barrier_ev": 0.299}, "dielectric_dependent_pbe0_at_rest": {"electron_barrier_ev": 2.836, "hole_barrier_ev": 0.979}}, "partly_crystallised_but_counted_with_the_rest": {"stacks": "0 of 16", "cells_of_the_glass": "0 of 6"}, "estimate_for_four_sheets": {"how": "No such stack was calculated. Four free sheets' edges are placed by the potentials at their outermost sheet's atoms, in the monolayer's line-up. They are from a 6×6 k-mesh, which can widen the gap by about 0.1 eV.", "electron_barrier_ev": 2.759, "hole_barrier_ev": 1.369, "channel_gap_ev": 1.541}, "definitions": "The barrier for holes is the channel's valence edge less the insulator's, and that for electrons is the insulator's conduction edge less the channel's. By our own rule, the glass's valence edge passes over one filled level for every 20 anions, which in oxides usually puts it 0.2 to 0.7 eV under the highest, and with nitrogen can put it further. Its conduction edge passes over up to as many empty levels that are spread over fewer than ten atoms.", "run_times": ["r²SCAN and HSE06 on the channel in our DFT code, 2 runs (3 to 12 atoms): 8 to 30 s each on 16 vCPUs (AMD EPYC, Intel Xeon).", "melt, quench and vibrations of the glass with PET-MAD, 6 runs (109 atoms): 1,514 to 2,383 s each on 4 vCPUs (AMD EPYC).", "r²SCAN relaxation of the glass in our DFT code, 6 runs (109 atoms): 130 to 353 s each on 16 vCPUs (AMD EPYC).", "levels of the glass in our DFT code, once with HSE06 and twice with dielectric-dependent PBE0, 6 runs (109 atoms): 195 to 494 s each on 16 vCPUs (AMD EPYC).", "melt and quench of the film with PET-MAD, 16 runs (131 atoms): 1,074 to 2,327 s each on 4 vCPUs (AMD EPYC, Intel Xeon).", "relaxation of the sheet on the film with PET-MAD and D3, 16 runs (167 atoms): 267 to 628 s each on 4 vCPUs (AMD EPYC, Intel Xeon).", "r²SCAN+rVV10 relaxation of the stack in our DFT code, 16 runs (167 atoms): 68 to 155 s each on 16 vCPUs (AMD EPYC, Intel Xeon)."]}